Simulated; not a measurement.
{"material": "amorphous SiO₂/largely crystalline HfO₂ with an oxide layer of 75% Al and 25% Ho", "family": "dipole layers between amorphous silica and largely crystalline hafnia", "design": {"dopant": "Al", "codopant": "Ho", "share": 25}, "added_cations_1e14_per_cm2": {"Al": 5.44, "Ho": 1.81}, "method": "Learned potentials made this structure. NEP89 quenched the two films, and PET-MAD relaxed them, and then, with every mass set to 25 u, melted the middle of the stack at 5000 K, held it at 3200 K for 4.5 ps, cooled it to 1400 K in 9 ps and then to 100 K, and relaxed it. r²SCAN in our DFT code at 500 eV (PAW, Γ point, dipole correction) then relaxed it for up to 12 steps, towards 0.12 eV/Å. Atoms tagged 0 stayed where the potentials put them, and those tagged 2 moved as one body. The undoped stacks' and crystalline oxides' values were calculated beforehand in our DFT code, with the same PAW files. A threshold shift is the vacuum step of a blank, which is the same stack with a layer of HfO₂, less this stack's. The learned potential is poor for open 4f shells, so it melted Y in place of Ho, and only the DFT relaxation tells the two apart. There Ho is trivalent, with its 4f electrons held in the core, so their levels are left out of the gap.", "check_against_measurements": "This method missed its check: for six elements, differences between mean shifts were 0.32 V off, where 0.25 was allowed and predicting no change gives 0.44. That supports a large change's direction, and not its size. The other quantities are unchecked. Measured with Al alone, in other stacks: +40 mV for each 10¹⁴/cm² (Suarez-Segovia et al., IEEE Electron Device Letters), and +0.12 V for 0.56 nm of its oxide (Zheng et al., IEEE Transactions on Electron Devices, 2022). No measured shift was compared for Ho.", "limits": "There is no silicon channel, gate metal or fixed charge, and the layer was put at the interface by hand. The potentials have no explicit long-range electrostatics. PET-MAD's energies favour large dipoles more than r²SCAN's do, so it probably exaggerates differences between layers. The slab's free faces can set its gap. The melt's height is fixed by an assumed volume for each oxide, which the added thickness mostly repeats.", "note": "This is one small glass. Its step scatters from glass to glass by 0.6 to 1.2 V, depending on the layer, so only the mean of many is a prediction. A state's shares are as our DFT code divides it among the atoms, and another division would give other shares.", "caution": "Some of these results are doubtful; see the notes after them.", "zero_of_the_shifts": "The blank only adds HfO₂ to HfO₂, which should shift nothing, yet its vacuum step lies 0.26 ± 0.05 V from that of the stack with no layer, for an unknown cause. So the zero of these shifts is unsure by about that much, and those from the blank were mostly more negative than the measured ones.", "threshold_shift_of_all_cells_V": {"mean": 0.084, "standard_error": 0.072, "cells": 127, "mean_from_the_stack_with_no_layer": 0.348}, "r2SCAN": {"vacuum_step_hafnia_less_silica_eV": -0.283, "slab_gap_eV": 4.141, "highest_filled_state_shares": {"Si": 0.0, "O": 0.95, "Hf": 0.04, "Al": 0.01, "Ho": 0.0}, "lowest_empty_state_shares": {"Si": 0.12, "O": 0.57, "Hf": 0.25, "Al": 0.02, "Ho": 0.04}, "threshold_shift_V": -0.983, "largest_force_left_eV_per_angstrom": 0.118, "dopants": {"Al": {"effective_coordination_number": 4.05, "oxygen_bond_angstrom": 1.781, "share_of_its_oxygens_on_Si": 0.4, "share_of_its_oxygens_on_Hf": 0.64}, "Ho": {"effective_coordination_number": 4.46, "oxygen_bond_angstrom": 2.19, "share_of_its_oxygens_on_Si": 0.45, "share_of_its_oxygens_on_Hf": 0.55}}, "Si_O_Si_bridges": 41, "oxygens_on_one_Si": 13, "O_O_bonds": 0}, "structure_from_the_learned_potentials": {"cell_angstrom": [10.5, 10.5, 29.0], "elements": "Si O Si O O O O O O Si O O Si O O O Si O O O Si O O O Si O O O O O Si O Si Si Si Si Si Si O O O O O Si Si O O O Si O O Si O Si Si O O Si O Si O O O O Si O O O O O Si O O O O Hf O O O O Hf O O Hf O Hf Hf O O O O O Hf O Hf O Hf O Hf Hf Hf O Hf O Hf O Hf O Hf O O Hf O O Hf O Hf O O O O O O Hf Hf Hf Hf O O O O Hf O O O O O O O O O Hf O O O O O Al Al O Al O O O O Ho Al O Ho Al O O Al O", "tags": "11010110011110111000000011111010111100011100100100101001100110111001000112222112122212121111211211121212221122211211221112111221122222221111221211111111111111111111", "positions_angstrom": [[8.563, 4.68, 12.715], [7.679, 0.194, 12.816], [9.562, 9.841, 6.645], [10.44, 10.479, 11.21], [8.583, 8.67, 6.037], [1.379, 2.32, 12.308], [4.719, 9.151, 16.705], [3.155, 3.699, 8.201], [9.185, 4.072, 5.941], [3.376, 5.269, 11.625], [3.139, 8.424, 14.502], [1.294, 8.556, 9.983], [7.505, 8.407, 9.847], [2.905, 9.26, 7.933], [2.514, 0.376, 10.191], [5.802, 3.401, 9.98], [2.643, 9.408, 9.548], [1.441, 1.63, 7.636], [7.373, 2.01, 6.12], [2.531, 6.176, 7.65], [7.741, 3.559, 6.572], [5.068, 5.57, 7.93], [2.299, 7.861, 5.71], [6.284, 1.317, 8.392], [2.592, 9.904, 14.385], [1.167, 3.161, 9.927], [9.03, 8.509, 10.232], [4.344, 3.957, 12.098], [7.786, 1.722, 10.436], [8.574, 0.166, 7.662], [5.308, 8.709, 11.055], [7.752, 3.458, 8.227], [8.043, 10.073, 14.298], [6.943, 2.52, 9.254], [5.808, 3.393, 11.605], [7.0, 0.778, 11.513], [7.122, 0.737, 7.135], [2.515, 6.272, 6.033], [0.587, 4.054, 7.656], [3.633, 0.676, 14.87], [5.791, 1.782, 12.029], [3.519, 5.534, 10.054], [2.121, 0.061, 5.732], [1.067, 1.28, 6.067], [9.64, 7.42, 13.401], [4.037, 5.784, 5.556], [10.129, 0.573, 5.733], [4.036, 8.72, 10.104], [3.575, 5.255, 8.485], [0.416, 9.106, 7.157], [7.106, 4.204, 12.076], [7.108, 8.424, 6.736], [8.685, 8.626, 13.992], [5.492, 5.781, 6.37], [1.964, 9.177, 6.607], [6.567, 9.884, 10.543], [6.741, 9.758, 15.281], [1.657, 3.068, 8.372], [7.347, 8.009, 8.296], [0.829, 3.601, 11.465], [6.391, 7.534, 10.64], [6.373, 9.893, 6.577], [3.801, 6.525, 12.443], [1.87, 4.768, 11.989], [10.493, 8.912, 10.92], [0.985, 2.749, 5.358], [1.237, 5.369, 5.485], [9.799, 4.033, 11.775], [6.233, 7.219, 6.104], [6.572, 4.59, 6.044], [0.334, 4.105, 6.055], [5.073, 8.979, 12.577], [7.282, 6.259, 16.986], [2.365, 8.166, 21.821], [0.602, 3.233, 23.636], [4.114, 7.053, 22.108], [5.859, 5.646, 21.622], [0.646, 1.363, 20.125], [4.054, 1.792, 20.048], [7.618, 0.426, 23.573], [6.115, 9.932, 19.776], [4.11, 3.237, 23.635], [0.608, 0.424, 23.579], [4.107, 1.802, 22.11], [5.676, 7.075, 14.548], [0.614, 7.05, 22.115], [9.548, 5.069, 19.628], [7.605, 3.236, 23.632], [5.46, 4.117, 18.102], [5.974, 8.058, 18.726], [2.362, 9.633, 18.066], [9.728, 3.34, 16.267], [9.356, 4.386, 23.21], [6.784, 2.141, 16.318], [6.356, 5.941, 18.712], [2.352, 0.39, 21.625], [9.425, 0.584, 19.463], [3.734, 1.27, 17.364], [5.281, 0.588, 16.315], [2.355, 4.385, 23.21], [2.586, 0.7, 19.432], [5.857, 2.917, 21.815], [0.82, 8.634, 17.162], [4.106, 5.677, 23.576], [0.603, 1.799, 22.108], [4.12, 8.485, 23.636], [6.159, 7.805, 16.192], [10.331, 5.243, 17.766], [5.858, 4.387, 23.204], [7.613, 8.486, 23.634], [5.864, 8.169, 21.813], [3.83, 8.183, 18.341], [0.806, 4.055, 19.639], [9.356, 5.646, 21.629], [2.052, 5.727, 19.357], [4.175, 4.027, 15.32], [9.366, 9.638, 23.205], [9.367, 8.167, 21.821], [2.025, 7.18, 17.818], [7.784, 4.254, 19.072], [6.076, 0.565, 18.182], [0.618, 8.482, 23.642], [9.496, 7.783, 17.319], [6.829, 2.532, 18.399], [0.895, 3.431, 17.391], [7.609, 1.802, 22.104], [5.866, 9.635, 23.205], [8.101, 6.749, 19.715], [0.358, 6.795, 19.946], [5.861, 0.393, 21.622], [7.604, 5.678, 23.582], [7.613, 7.053, 22.109], [4.11, 0.426, 23.578], [2.355, 2.914, 21.824], [9.362, 0.392, 21.618], [2.35, 5.641, 21.626], [8.085, 9.433, 19.616], [10.442, 9.427, 18.852], [3.849, 6.665, 19.814], [2.122, 10.37, 12.963], [0.608, 5.674, 23.587], [2.365, 9.635, 23.21], [7.54, 1.523, 20.055], [9.356, 2.92, 21.816], [1.78, 2.621, 15.661], [8.576, 4.264, 14.235], [4.111, 9.577, 19.8], [4.388, 7.677, 13.563], [8.616, 1.998, 16.099], [8.698, 6.315, 12.624], [1.48, 0.692, 11.592], [1.482, 10.072, 15.641], [1.228, 1.5, 17.858], [10.374, 6.808, 14.685], [2.64, 4.536, 17.747], [3.106, 2.852, 14.021], [2.23, 1.075, 16.443], [8.945, 0.653, 15.059], [9.149, 5.539, 15.945], [9.153, 8.1, 19.055], [0.122, 8.021, 12.262], [8.733, 1.646, 17.881], [4.223, 4.706, 16.902], [4.739, 6.456, 17.204]]}, "structure_after_r2SCAN": {"cell_angstrom": [10.5, 10.5, 29.0], "elements": "Si O Si O O O O O O Si O O Si O O O Si O O O Si O O O Si O O O O O Si O Si Si Si Si Si Si O O O O O Si Si O O O Si O O Si O Si Si O O Si O Si O O O O Si O O O O O Si O O O O Hf O O O O Hf O O Hf O Hf Hf O O O O O Hf O Hf O Hf O Hf Hf Hf O Hf O Hf O Hf O Hf O O Hf O O Hf O Hf O O O O O O Hf Hf Hf Hf O O O O Hf O O O O O O O O O Hf O O O O O Al Al O Al O O O O Ho Al O Ho Al O O Al O", "tags": "11010110011110111000000011111010111100011100100100101001100110111001000112222112122212121111211211121212221122211211221112111221122222221111221211111111111111111111", "positions_angstrom": [[8.678, 4.453, 12.75], [7.799, 0.077, 12.79], [9.562, 9.841, 6.645], [10.584, 10.251, 11.313], [8.583, 8.67, 6.037], [1.587, 2.148, 12.303], [5.107, 8.733, 16.659], [3.155, 3.699, 8.201], [9.185, 4.072, 5.941], [3.427, 5.12, 11.627], [3.346, 8.108, 14.5], [1.41, 8.432, 9.911], [7.602, 8.329, 9.851], [2.905, 9.26, 7.933], [2.628, 0.249, 10.25], [5.866, 3.35, 10.021], [2.747, 9.314, 9.552], [1.441, 1.63, 7.636], [7.373, 2.01, 6.12], [2.531, 6.176, 7.65], [7.741, 3.559, 6.572], [5.068, 5.57, 7.93], [2.299, 7.861, 5.71], [6.284, 1.317, 8.392], [2.85, 9.605, 14.374], [1.192, 3.064, 9.926], [9.142, 8.393, 10.184], [4.396, 3.806, 12.1], [7.841, 1.641, 10.413], [8.574, 0.166, 7.662], [5.409, 8.574, 11.04], [7.752, 3.458, 8.227], [8.309, 9.824, 14.183], [6.988, 2.484, 9.265], [5.88, 3.276, 11.64], [7.097, 0.674, 11.507], [7.122, 0.737, 7.135], [2.515, 6.272, 6.033], [0.587, 4.054, 7.656], [3.97, 0.295, 14.861], [5.859, 1.648, 12.032], [3.549, 5.464, 10.061], [2.121, 0.061, 5.732], [1.067, 1.28, 6.067], [9.842, 7.135, 13.274], [4.037, 5.784, 5.556], [10.129, 0.573, 5.733], [4.165, 8.616, 10.048], [3.575, 5.255, 8.485], [0.416, 9.106, 7.157], [7.201, 4.011, 12.137], [7.108, 8.424, 6.736], [8.935, 8.419, 13.728], [5.492, 5.781, 6.37], [1.964, 9.177, 6.607], [6.666, 9.778, 10.539], [7.078, 9.405, 15.203], [1.657, 3.068, 8.372], [7.347, 8.009, 8.296], [0.939, 3.413, 11.503], [6.515, 7.42, 10.642], [6.373, 9.893, 6.577], [3.92, 6.359, 12.424], [1.916, 4.646, 11.962], [10.628, 8.713, 10.887], [0.985, 2.749, 5.358], [1.237, 5.369, 5.485], [9.894, 3.731, 11.849], [6.233, 7.219, 6.104], [6.572, 4.59, 6.044], [0.334, 4.105, 6.055], [5.181, 8.804, 12.568], [7.672, 5.885, 16.902], [2.81, 7.686, 21.77], [1.047, 2.752, 23.585], [4.559, 6.572, 22.056], [6.305, 5.166, 21.57], [1.081, 0.887, 20.076], [4.523, 1.348, 19.985], [8.063, -0.054, 23.521], [6.547, 9.464, 19.725], [4.555, 2.756, 23.583], [1.054, -0.057, 23.527], [4.553, 1.321, 22.058], [5.944, 6.775, 14.429], [1.059, 6.569, 22.063], [9.962, 4.614, 19.586], [8.051, 2.755, 23.58], [5.857, 3.71, 18.044], [6.376, 7.616, 18.662], [2.781, 9.235, 17.978], [10.1, 2.98, 16.155], [9.802, 3.905, 23.158], [7.166, 1.747, 16.31], [6.763, 5.522, 18.651], [2.798, -0.091, 21.573], [9.852, 0.14, 19.413], [4.142, 0.87, 17.348], [5.674, 0.179, 16.302], [2.801, 3.904, 23.158], [3.033, 0.274, 19.38], [6.303, 2.437, 21.763], [1.241, 8.232, 17.111], [4.552, 5.196, 23.524], [1.049, 1.319, 22.056], [4.565, 8.004, 23.584], [6.507, 7.385, 16.101], [10.744, 4.834, 17.727], [6.304, 3.906, 23.152], [8.059, 8.005, 23.582], [6.31, 7.689, 21.761], [4.23, 7.754, 18.291], [1.214, 3.606, 19.581], [9.802, 5.165, 21.577], [2.472, 5.276, 19.29], [4.593, 3.559, 15.254], [9.812, 9.157, 23.154], [9.813, 7.687, 21.769], [2.427, 6.766, 17.777], [8.194, 3.816, 18.997], [6.504, 0.102, 18.131], [1.064, 8.002, 23.59], [9.935, 7.348, 17.273], [7.208, 2.102, 18.386], [1.27, 3.029, 17.321], [8.054, 1.321, 22.052], [6.312, 9.154, 23.153], [8.526, 6.299, 19.657], [0.779, 6.348, 19.894], [6.306, -0.088, 21.57], [8.05, 5.198, 23.53], [8.059, 6.572, 22.057], [4.556, -0.054, 23.526], [2.8, 2.433, 21.773], [9.808, -0.088, 21.566], [2.795, 5.161, 21.574], [8.521, 8.975, 19.561], [10.878, 8.986, 18.81], [4.284, 6.19, 19.734], [2.353, 10.173, 12.991], [1.053, 5.194, 23.535], [2.81, 9.154, 23.158], [7.972, 1.067, 20.003], [9.801, 2.439, 21.764], [2.17, 2.232, 15.61], [8.702, 4.1, 14.278], [4.53, 9.138, 19.739], [4.619, 7.429, 13.546], [8.991, 1.632, 16.072], [8.855, 6.062, 12.524], [1.617, 0.496, 11.669], [1.769, 9.772, 15.634], [1.643, 1.133, 17.83], [10.569, 6.536, 14.56], [3.035, 4.12, 17.655], [3.472, 2.42, 13.989], [2.636, 0.7, 16.434], [9.269, 0.349, 14.939], [9.543, 5.219, 15.946], [9.606, 7.646, 19.023], [0.33, 7.68, 12.105], [9.16, 1.242, 17.833], [4.628, 4.271, 16.831], [5.129, 6.032, 17.104]]}, "notes_on_the_results": {"known_limit": "Where our DFT code holds a lanthanide's 4f shell in the core, it uses pslibrary's PAW files with an added f projector. That projector was set by agreement with VASP, so a repeat in VASP isn't wholly independent. "}, "run_times": ["melt and quench of 2 cells with the learned potential PET-MAD, 64 runs (164 atoms): 3,241 to 6,886 s each on 4 vCPUs (AMD EPYC, Intel Xeon).", "r²SCAN relaxation in our DFT code, 128 runs (164 atoms): 120 to 968 s each on 16 vCPUs (AMD EPYC, Intel Xeon).", "HSE06 single point in our DFT code, 4 runs (164 atoms): 566 to 756 s each on 16 vCPUs (AMD EPYC, Intel Xeon)."]}